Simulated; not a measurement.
{"formula": "MgSe", "space_group": "F-43m", "property": "band gap", "method": {"name": "HSE06, without phonons or spin–orbit coupling, but for the values that name the coupling", "program": "dft", "known_error": "In our tests on 150 semiconductors to which it gave 1 to 4 eV, HSE06 missed the measured gap by 0.3 eV on average, and was up to about 1 eV too narrow in ionic ones."}, "notes": ["The change that spin–orbit coupling makes to the gap is from HSE06 made self-consistent with it.", "In our tests on 16 gaps under 4 eV, HSE06 with the coupling was 0.2 eV narrower than measured on average, and it can be 1 eV narrower in an ionic crystal."], "values": {"band_gap_eV": 3.67, "gap_type": "direct", "valence_top_at": "Γ", "conduction_bottom_at": "Γ", "least_direct_gap_eV": 3.67, "band_gap_with_spin_orbit_eV": 3.53, "least_direct_gap_with_spin_orbit_eV": 3.53}, "measured": ["Measured: band gap 4.0 eV (zincblende).", "Measured: band gap 4.05 eV (zinc blende, 300 K)."], "structure": {"cell": {"a": 5.929}, "sites": [["Mg", "4a", 0, 0, 0], ["Se", "4c", 0.25, 0.25, 0.25]], "relaxed_in": "r²SCAN+rVV10", "starting_structure": "a calculated one from the Open Quantum Materials Database"}, "ground_state": {"method": "r²SCAN+rVV10", "program": "dft", "energy_above_hull_meV_per_atom": 24, "band_gap_eV": 3.31, "magnetic_order": "none"}, "notes_on_the_results": {"notes": ["The remaining notes are on the crystal's structure and ground state.", "The crystal lies 24 meV per atom above another structure of this formula, a measured one (COD 9008673) in space group Fm-3m."]}, "run_times": {"this_property": ["HSE06 single point with band energies (2 atoms, 5×5×5 k-mesh, bands at 2 k-points): 8 s on 16 vCPUs (AMD EPYC).", "r²SCAN+SOC single point with band energies (2 atoms, 5×5×5 k-mesh, with a search for the band edges): 5 s on 4 vCPUs (AMD EPYC).", "HSE06+SOC single point (2 atoms, 5×5×5 k-mesh): 8 s on 16 vCPUs (AMD EPYC).", "r²SCAN single point, 2 runs (2 atoms): 1 s (9×9×9 k-mesh) and 2 s (6×6×6 k-mesh) on 4 vCPUs.", "r²SCAN single point with band energies, 2 runs (2 atoms, 6×6×6 k-mesh): 2 s (bands at 2 k-points) and 5 s (bands at 45 k-points) on 4 vCPUs (Intel Xeon).", "Together these used 5.3 vCPU-minutes."]}}